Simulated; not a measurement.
{"subject": "Diffusion of Se along the (10-12)[1-210] symmetric tilt boundary of Ru (hcp)", "series": ["Solutes and the host's own atoms diffusing along the (10-12)[1-210] symmetric tilt boundary of Ru (hcp), in which the moving element changes", "Diffusion of Se along grain boundaries of Ru (hcp), in which the boundary changes", "Diffusion of Se along the (10-12)[1-210] symmetric tilt boundary of metals, in which the host changes"], "method": "Plane-wave PAW r²SCAN, at a cutoff of 450 eV, with no spin–orbit coupling, zero-point energy, tunnelling or entropy. The periodic cell has 128 sites and one defect, 8.3 Å from its images. Its size is fixed, as are the atoms at its second boundary, 12.7 Å away. The perfect crystal's cell has 96 sites, and meshes that are about as dense. A learned potential proposed the defect's forms and the hops between them, some of several atoms at once, within about 4.5 Å of the boundary. An optimiser of ours then relaxed on r²SCAN's forces the forms that might be lowest, and the forms and saddles of the lowest routes, aiming at 0.03 eV/Å, on 6 k-points and with a Gaussian smearing of 0.25 eV. Those runs had no spin. It passed by those of the host's hops that the potential, corrected by the case's DFT results, put about 0.3 eV or more under their route's top. Hops in which atoms pass from site to site in a ring round the cell were left out. Each relaxed hop was traced from end to end, in steps that move no atom by more than about 1 Å, so a short one may have no points but its ends and its top. No frequencies were calculated. Each energy is a single point on 36 k-points, with a search for lower electronic states, extrapolated from a smearing of 0.15 eV. There the program solves a few k-points and interpolates to the rest, and the search's trials take a coarser mesh. The other methods are such single points on r²SCAN's deciding structures, on 36 k-points, scaled to their own volume of Ru: PBEsol (360 eV, lengths × 0.9954) and RPBE (360 eV, lengths × 1.0116). Lengths, charges and moments are r²SCAN's. A route is a chain of hops that carries Se on without end, at least partly along the named direction, and its migration barrier is its highest point over that defect's lowest form. A guest and its vacancy or extra atom travel together, within about half the cell's width, so routes on which they part are left out. Each activation energy counts from the lowest state in its own cell, so where the boundary binds the mover it can have a higher one than the crystal and still carry more. An activation energy adds the cost of forming that defect from the lowest state of Se in the same cell, with the host's atoms taken from or given to the perfect crystal.", "known_errors": "In random cases without a gap, a second search, twice as hard and on another potential, changed the easiest direction's value by 0.03 eV on average (2% of the mean value), and by over 0.1 eV in 4 of 32, and the other direction's by 0.02 eV on average (1% of the mean value), and by over 0.1 eV in 3 of 32. In tests, mostly of metals' grain boundaries, a new search in a cell of about twice the area changed the easiest direction's value by 0.15 eV on average (8% of the mean value), and by over 0.1 eV in 7 of 12, and the other direction's by 0.13 eV on average (6% of the mean value), and by over 0.1 eV in 3 of 11. One ordered boundary or interface at 0 K isn't a real one, which is more disordered and has many routes.", "lab_check": "This sort missed its lab check, of activation energies in metals. Differences between guests in one metal were off by 0.41 eV, or 148% of their measured size. Differences between metals' self-diffusion were off by 0.50 eV, or 54% of their measured size. Most guests' measurements are of the triple product, which includes segregation, and were compared with the route's top over the guest in the perfect crystal. The median of three of our higher-energy boundaries stood for a polycrystal. Each was taken in its easiest direction, though a real polycrystal needs the harder ones too.", "clean_boundary": {"method": "r²SCAN", "crystal": "hcp", "disorientation_deg": 84.59, "energy_J_m2": 0.97, "excess_volume_A": 0.09, "work_of_separation_J_m2": 5.69, "roomiest_hole_radius_A": 1.89, "roomiest_hole_radius_in_the_bulk_A": 1.89, "repeat_in_coincidence_cells": 1, "found_by": "A search of 2,447 trials on interatomic potentials, ranked by the learned PET-MAD, varied the grains' slide, the boundary's number of atoms and its repeat, at the crystal's composition. r²SCAN relaxed the lowest candidates, and this is the lowest of those that ended soundly, or the simplest that ties with it."}, "doubts": ["Some of these results are doubtful; see the notes after them."], "in_the_perfect_crystal": [{"defect": "Se on a site", "searched": {"PET-MAD": {"starts": 5, "forms": 1}, "r²SCAN": {"forms": 1}}, "forms": [{"form": "A", "Se": {"neighbours_A": {"Ru": [2.67, 2.67, 2.67, 2.67, 2.68, 2.68, 2.75, 2.75, 2.76, 2.76, 2.76, 2.76]}, "next_atom_beyond_those_A": 3.78, "Voronoi_volume_A3": 14.1, "from_the_nearest_Ru_site_A": 0.01, "Bader_charge_e": -0.33}, "over_the_lowest_form_eV": {"r²SCAN": 0.0}}], "lowest_form_over_the_lowest_state_of_Se_here_eV": {"r²SCAN": 0.0, "PBEsol": 0.0, "RPBE": 0.0}}, {"defect": "Se in place of Ru, with one Ru vacancy", "searched": {"PET-MAD": {"starts": 40, "forms": 11, "paths": 32}, "r²SCAN": {"forms": 2, "paths": 2, "further_tops_looked_at": 1}}, "forms": [{"form": "A", "Se": {"neighbours_A": {"Ru": [2.53, 2.53, 2.55, 2.55, 2.78, 2.78, 2.81, 2.95, 2.95, 2.96, 2.96]}, "next_atom_beyond_those_A": 3.55, "Voronoi_volume_A3": 16.0, "from_the_nearest_Ru_site_A": 0.37, "Bader_charge_e": -0.33}, "emptiest_Ru_site_before_it_was_emptied": {"neighbours_A": {"Ru": [2.64, 2.64, 2.64, 2.64, 2.64, 2.64, 2.7, 2.7, 2.7, 2.7, 2.7, 2.7]}, "next_atom_beyond_those_A": 3.78, "Voronoi_volume_A3": 13.5}, "nearest_atom_to_that_site_now_A": 2.27, "Se_to_that_A": 2.27, "over_the_lowest_form_eV": {"r²SCAN": 0.0}}, {"form": "B", "Se": {"neighbours_A": {"Ru": [2.56, 2.56, 2.61, 2.64, 2.7, 2.7, 2.8, 2.8, 2.87, 2.93, 3.05]}, "next_atom_beyond_those_A": 3.59, "Voronoi_volume_A3": 15.7, "from_the_nearest_Ru_site_A": 0.28, "Bader_charge_e": -0.35}, "emptiest_Ru_site_before_it_was_emptied": {"neighbours_A": {"Ru": [2.64, 2.64, 2.64, 2.64, 2.64, 2.64, 2.7, 2.7, 2.7, 2.7, 2.7, 2.7]}, "next_atom_beyond_those_A": 3.78, "Voronoi_volume_A3": 13.5}, "nearest_atom_to_that_site_now_A": 2.42, "Se_to_that_A": 2.42, "over_the_lowest_form_eV": {"r²SCAN": 0.12}}], "lowest_form_over_the_lowest_state_of_Se_here_eV": {"r²SCAN": 1.99, "PBEsol": 2.25, "RPBE": 1.89}, "main_hops": [{"hop": 1, "between_forms": ["A", "A"], "atoms_that_move_A": [["Se", 1.9]], "Se_at_the_top": {"neighbours_A": {"Ru": [2.39, 2.39, 2.39, 2.39]}, "next_atom_beyond_those_A": 3.03, "Voronoi_volume_A3": 17.2, "Bader_charge_e": -0.24}, "top_over_its_two_ends_eV": {"r²SCAN": [0.16, 0.16]}, "top_over_the_lowest_form_eV": {"r²SCAN": 0.16}}, {"hop": 2, "between_forms": ["A", "B"], "atoms_that_move_A": [["Ru", 2.67]], "Ru_at_the_top": {"neighbours_A": {"Se": [2.38], "Ru": [2.45, 2.5, 2.63, 2.8, 2.86]}, "next_atom_beyond_those_A": 3.13, "Voronoi_volume_A3": 17.5, "Bader_charge_e": 0.08}, "top_over_its_two_ends_eV": {"r²SCAN": [2.05, 1.92]}, "top_over_the_lowest_form_eV": {"r²SCAN": 2.05}}], "lowest_route_in_any_direction": {"hops_in_a_repeat": 6, "repeat_A": 4.26, "highest_hop": 2, "migration_barrier_eV": {"r²SCAN": 2.05, "PBEsol": 2.08, "RPBE": 1.89}}}, {"defect": "Se as an interstitial, or on a site beside an interstitial Ru atom", "not_calculated": "The learned potential put this defect's forms, and any routes that it found, over 1 eV above another's."}], "at_the_boundary": [{"defect": "Se on a site", "searched": {"PET-MAD": {"starts": 22, "forms": 6}, "r²SCAN": {"forms": 1}}, "forms": [{"form": "A", "Se": {"height_A": 0.0, "neighbours_A": {"Ru": [2.52, 2.52, 2.52, 2.52, 2.63, 2.63, 2.64, 2.64, 2.65, 2.83, 2.83]}, "next_atom_beyond_those_A": 3.53, "Voronoi_volume_A3": 13.1, "from_the_nearest_Ru_site_A": 0.04, "Bader_charge_e": -0.34}, "over_the_lowest_form_eV": {"r²SCAN": 0.0}}], "lowest_form_over_the_lowest_state_of_Se_here_eV": {"r²SCAN": 0.0, "PBEsol": 0.0, "RPBE": 0.0}}, {"defect": "Se in place of Ru, with one Ru vacancy", "searched": {"PET-MAD": {"starts": 122, "forms": 97, "paths": 286}, "r²SCAN": {"forms": 12, "paths": 12}}, "forms": [{"form": "A", "Se": {"height_A": 0.0, "neighbours_A": {"Ru": [2.46, 2.46, 2.55, 2.55, 2.57, 2.57, 2.66, 2.66, 2.71, 2.96]}, "next_atom_beyond_those_A": 3.49, "Voronoi_volume_A3": 13.7, "from_the_nearest_Ru_site_A": 0.15, "Bader_charge_e": -0.37}, "emptiest_Ru_site_before_it_was_emptied": {"height_A": 0.0, "neighbours_A": {"Ru": [2.53, 2.53, 2.53, 2.53, 2.59, 2.64, 2.64, 2.64, 2.64, 2.7, 2.7]}, "next_atom_beyond_those_A": 3.55, "Voronoi_volume_A3": 12.9}, "nearest_atom_to_that_site_now_A": 2.41, "Se_to_that_A": 2.58, "over_the_lowest_form_eV": {"r²SCAN": 0.0}}, {"form": "B", "Se": {"height_A": 1.88, "neighbours_A": {"Ru": [2.47, 2.48, 2.55, 2.64, 2.68, 2.72, 2.79, 2.82, 2.98, 3.05, 3.19]}, "next_atom_beyond_those_A": 3.62, "Voronoi_volume_A3": 15.6, "from_the_nearest_Ru_site_A": 0.26, "Bader_charge_e": -0.35}, "emptiest_Ru_site_before_it_was_emptied": {"height_A": 0.0, "neighbours_A": {"Ru": [2.53, 2.53, 2.53, 2.53, 2.59, 2.64, 2.64, 2.64, 2.64, 2.7, 2.7]}, "next_atom_beyond_those_A": 3.55, "Voronoi_volume_A3": 12.9}, "nearest_atom_to_that_site_now_A": 2.32, "Se_to_that_A": 2.32, "over_the_lowest_form_eV": {"r²SCAN": 0.72}}, {"form": "C", "Se": {"height_A": 2.08, "neighbours_A": {"Ru": [2.45, 2.48, 2.51, 2.55, 2.59, 2.6, 2.73, 2.9, 3.02, 3.12, 3.19]}, "next_atom_beyond_those_A": 3.56, "Voronoi_volume_A3": 14.7, "from_the_nearest_Ru_site_A": 0.17, "Bader_charge_e": -0.37}, "emptiest_Ru_site_before_it_was_emptied": {"height_A": 1.95, "neighbours_A": {"Ru": [2.53, 2.53, 2.59, 2.6, 2.6, 2.67, 2.67, 2.7, 2.7, 2.81, 2.93, 2.93]}, "next_atom_beyond_those_A": 3.66, "Voronoi_volume_A3": 13.6}, "nearest_atom_to_that_site_now_A": 2.37, "Se_to_that_A": 2.61, "over_the_lowest_form_eV": {"r²SCAN": 0.9}}, {"form": "D", "Se": {"height_A": 2.9, "neighbours_A": {"Ru": [2.43, 2.52, 2.52, 2.53, 2.55, 2.68, 2.7, 2.86, 3.03, 3.04]}, "next_atom_beyond_those_A": 3.3, "Voronoi_volume_A3": 15.4, "from_the_nearest_Ru_site_A": 0.41, "Bader_charge_e": -0.34}, "emptiest_Ru_site_before_it_was_emptied": {"height_A": 1.31, "neighbours_A": {"Ru": [2.62, 2.64, 2.64, 2.65, 2.65, 2.67, 2.67, 2.7, 2.7, 2.71, 2.71, 2.81]}, "next_atom_beyond_those_A": 3.66, "Voronoi_volume_A3": 13.6}, "nearest_atom_to_that_site_now_A": 2.32, "Se_to_that_A": 2.32, "over_the_lowest_form_eV": {"r²SCAN": 1.24}}, {"form": "E", "Se": {"height_A": 1.33, "neighbours_A": {"Ru": [2.46, 2.49, 2.55, 2.66, 2.74, 2.82, 2.83, 2.87, 2.87, 3.02, 3.05]}, "next_atom_beyond_those_A": 3.62, "Voronoi_volume_A3": 15.6, "from_the_nearest_Ru_site_A": 0.56, "Bader_charge_e": -0.35}, "emptiest_Ru_site_before_it_was_emptied": {"height_A": 2.92, "neighbours_A": {"Ru": [2.6, 2.6, 2.63, 2.63, 2.63, 2.65, 2.65, 2.7, 2.7, 2.74, 2.74, 2.94]}, "next_atom_beyond_those_A": 3.77, "Voronoi_volume_A3": 13.6}, "nearest_atom_to_that_site_now_A": 2.23, "Se_to_that_A": 2.23, "over_the_lowest_form_eV": {"r²SCAN": 1.26}}, {"form": "F", "Se": {"height_A": 1.16, "neighbours_A": {"Ru": [2.46, 2.5, 2.52, 2.6, 2.63, 2.69, 2.76, 2.89, 3.03, 3.08]}, "next_atom_beyond_those_A": 3.27, "Voronoi_volume_A3": 15.2, "from_the_nearest_Ru_site_A": 0.42, "Bader_charge_e": -0.37}, "emptiest_Ru_site_before_it_was_emptied": {"height_A": 1.31, "neighbours_A": {"Ru": [2.62, 2.64, 2.64, 2.65, 2.65, 2.67, 2.67, 2.7, 2.7, 2.71, 2.71, 2.81]}, "next_atom_beyond_those_A": 3.66, "Voronoi_volume_A3": 13.6}, "nearest_atom_to_that_site_now_A": 2.42, "Se_to_that_A": 2.52, "over_the_lowest_form_eV": {"r²SCAN": 1.34}}], "lowest_form_over_the_lowest_state_of_Se_here_eV": {"r²SCAN": 0.79, "PBEsol": 0.96, "RPBE": 0.79}, "main_hops": [{"hop": 1, "between_forms": ["A", "A"], "atoms_that_move_A": [["Se", 2.45]], "Se_at_the_top": {"height_A": 0.0, "neighbours_A": {"Ru": [2.25, 2.25, 2.38, 2.38]}, "next_atom_beyond_those_A": 2.86, "Voronoi_volume_A3": 15.8, "Bader_charge_e": -0.24}, "top_over_its_two_ends_eV": {"r²SCAN": [1.33, 1.33]}, "top_over_the_lowest_form_eV": {"r²SCAN": 1.33}}, {"hop": 2, "between_forms": ["D", "E"], "atoms_that_move_A": [["Se", 1.96]], "Se_at_the_top": {"height_A": 2.16, "neighbours_A": {"Ru": [2.34, 2.37, 2.44, 2.52, 2.75]}, "next_atom_beyond_those_A": 2.96, "Voronoi_volume_A3": 16.7, "Bader_charge_e": -0.28}, "top_over_its_two_ends_eV": {"r²SCAN": [0.21, 0.18]}, "top_over_the_lowest_form_eV": {"r²SCAN": 1.45}}, {"hop": 3, "between_forms": ["A", "one that isn't listed"], "atoms_that_move_A": [["Ru", 2.37]], "Ru_at_the_top": {"height_A": 0.9, "neighbours_A": {"Ru": [2.39, 2.54, 2.56], "Se": [2.42]}, "next_atom_beyond_those_A": 2.86, "Voronoi_volume_A3": 16.8, "Bader_charge_e": 0.06}, "top_over_the_lowest_form_eV": {"r²SCAN": 2.02}}, {"hop": 4, "between_forms": ["B", "C"], "atoms_that_move_A": [["Ru", 2.26]], "Ru_at_the_top": {"height_A": 1.04, "neighbours_A": {"Se": [2.38], "Ru": [2.51, 2.53, 2.62, 2.84, 2.95, 2.97, 3.05]}, "next_atom_beyond_those_A": 3.15, "Voronoi_volume_A3": 17.1, "Bader_charge_e": 0.07}, "top_over_its_two_ends_eV": {"r²SCAN": [1.41, 1.23]}, "top_over_the_lowest_form_eV": {"r²SCAN": 2.13}}, {"hop": 5, "between_forms": ["one that isn't listed", "D"], "atoms_that_move_A": [["Ru", 2.41]], "Ru_at_the_top": {"height_A": 2.25, "neighbours_A": {"Ru": [2.4, 2.51, 2.52], "Se": [2.43]}, "next_atom_beyond_those_A": 2.79, "Voronoi_volume_A3": 16.7, "Bader_charge_e": 0.06}, "top_over_the_lowest_form_eV": {"r²SCAN": 2.62}}, {"hop": 6, "between_forms": ["one that isn't listed", "one that isn't listed"], "atoms_that_move_A": [["Ru", 2.33]], "Ru_at_the_top": {"height_A": 2.51, "neighbours_A": {"Ru": [2.42, 2.46, 2.56, 2.81, 2.89, 2.93, 2.96, 3.02], "Se": [2.45]}, "next_atom_beyond_those_A": 3.27, "Voronoi_volume_A3": 16.6, "Bader_charge_e": 0.09}, "top_over_the_lowest_form_eV": {"r²SCAN": 2.68}}, {"hop": 7, "between_forms": ["E", "F"], "atoms_that_move_A": [["Ru", 2.38]], "Ru_at_the_top": {"height_A": 2.08, "neighbours_A": {"Se": [2.39], "Ru": [2.52, 2.52, 2.6, 2.7]}, "next_atom_beyond_those_A": 2.98, "Voronoi_volume_A3": 17.0, "Bader_charge_e": 0.07}, "top_over_its_two_ends_eV": {"r²SCAN": [1.42, 1.35]}, "top_over_the_lowest_form_eV": {"r²SCAN": 2.69}}], "lowest_route_along_[1-210]": {"hops_in_a_repeat": 8, "repeat_A": {"[1-210]": 2.7, "[10-1-1]": 0.0}, "highest_hop": 4, "migration_barrier_eV": {"r²SCAN": 2.13, "PBEsol": 2.2, "RPBE": 1.93}}, "lowest_route_along_[10-1-1]": {"hops_in_a_repeat": 12, "repeat_A": {"[1-210]": 0.0, "[10-1-1]": 6.33}, "highest_hop": 7, "migration_barrier_eV": {"r²SCAN": 2.69, "PBEsol": 2.77, "RPBE": 2.45}}}, {"defect": "Se as an interstitial, or on a site beside an interstitial Ru atom", "searched": {"PET-MAD": {"starts": 136, "forms": 34, "paths": 268}, "r²SCAN": {"forms": 4, "paths": 5, "further_tops_looked_at": 1}}, "forms": [{"form": "A", "Se": {"height_A": 1.0, "neighbours_A": {"Ru": [2.23, 2.24, 2.24, 2.29, 2.51, 2.52]}, "next_atom_beyond_those_A": 3.03, "Voronoi_volume_A3": 12.5, "from_the_nearest_Ru_site_A": 1.68, "Bader_charge_e": -0.19}, "over_the_lowest_form_eV": {"r²SCAN": 0.0}}, {"form": "B", "Se": {"height_A": 1.58, "neighbours_A": {"Ru": [2.57, 2.58, 2.62, 2.63, 2.71, 2.73, 2.75, 2.78, 2.8, 2.82, 3.02, 3.14]}, "next_atom_beyond_those_A": 3.5, "Voronoi_volume_A3": 14.8, "from_the_nearest_Ru_site_A": 0.27, "Bader_charge_e": -0.3}, "Ru_atom_farthest_off_a_site": {"height_A": 0.61, "neighbours_A": {"Ru": [2.26, 2.28, 2.32, 2.46]}, "next_atom_beyond_those_A": 2.71, "Voronoi_volume_A3": 13.3, "from_the_nearest_Ru_site_A": 1.41}, "Se_to_that_A": 3.5, "host_atoms_well_off_their_sites": 2, "over_the_lowest_form_eV": {"r²SCAN": 2.55}}], "lowest_form_over_the_lowest_state_of_Se_here_eV": {"r²SCAN": 2.18, "PBEsol": 2.42, "RPBE": 2.02}, "main_hops": [{"hop": 1, "between_forms": ["A", "A"], "atoms_that_move_A": [["Se", 2.72]], "Se_at_the_top": {"height_A": 1.19, "neighbours_A": {"Ru": [2.14, 2.18, 2.31, 2.31]}, "next_atom_beyond_those_A": 2.65, "Voronoi_volume_A3": 12.7, "Bader_charge_e": -0.18}, "top_over_its_two_ends_eV": {"r²SCAN": [1.16, 1.16]}, "top_over_the_lowest_form_eV": {"r²SCAN": 1.16}}, {"hop": 2, "between_forms": ["A", "one that isn't listed"], "atoms_that_move_A": [["Ru", 2.76], ["Se", 2.02], ["Ru", 1.97], ["Ru", 0.85]], "Se_at_the_top": {"height_A": 1.41, "neighbours_A": {"Ru": [2.43, 2.44, 2.47, 2.47, 2.57, 2.6, 2.72, 2.78, 2.95]}, "next_atom_beyond_those_A": 3.22, "Voronoi_volume_A3": 14.1, "Bader_charge_e": -0.32}, "top_over_the_lowest_form_eV": {"r²SCAN": 3.22}}, {"hop": 3, "between_forms": ["A", "B"], "atoms_that_move_A": [["Ru", 2.77], ["Ru", 2.23], ["Se", 2.08], ["Ru", 0.92], ["Ru", 0.88]], "Se_at_the_top": {"height_A": 1.12, "neighbours_A": {"Ru": [2.3, 2.38, 2.41, 2.42]}, "next_atom_beyond_those_A": 2.68, "Voronoi_volume_A3": 13.8, "Bader_charge_e": -0.31}, "top_over_its_two_ends_eV": {"r²SCAN": [3.27, 0.72]}, "top_over_the_lowest_form_eV": {"r²SCAN": 3.27}}], "lowest_route_along_[1-210]": {"hops_in_a_repeat": 1, "repeat_A": {"[1-210]": 2.7, "[10-1-1]": 0.0}, "highest_hop": 1, "migration_barrier_eV": {"r²SCAN": 1.16, "PBEsol": 1.16, "RPBE": 1.05}}, "lowest_route_along_[10-1-1]": {"hops_in_a_repeat": 4, "repeat_A": {"[1-210]": 0.0, "[10-1-1]": 6.33}, "highest_hop": 3, "migration_barrier_eV": {"r²SCAN": 3.27, "PBEsol": 3.48, "RPBE": 3.07}}}], "result": {"in the perfect crystal": {"carried_in_r²SCAN_by": "Se in place of Ru, with one Ru vacancy", "activation_energy_eV": {"r²SCAN": 4.03, "PBEsol": 4.33, "RPBE": 3.78}}, "along [1-210]": {"carried_in_r²SCAN_by": "Se in place of Ru, with one Ru vacancy", "activation_energy_eV": {"r²SCAN": 2.93, "PBEsol": 3.16, "RPBE": 2.72}}, "along [10-1-1]": {"carried_in_r²SCAN_by": "Se in place of Ru, with one Ru vacancy", "activation_energy_eV": {"r²SCAN": 3.48, "PBEsol": 3.73, "RPBE": 3.23}}, "segregation_energy_eV_negative_if_bound": {"r²SCAN": -1.09, "PBEsol": -1.12, "RPBE": -0.99}, "easiest_top_over_the_lowest_state_in_the_perfect_crystal_eV": {"r²SCAN": 1.83, "PBEsol": 2.05, "RPBE": 1.73}, "easiest_direction_less_the_perfect_crystal_eV": {"r²SCAN": -1.11, "PBEsol": -1.17, "RPBE": -1.06}, "agreement": "The methods agree on the sign. In r²SCAN, PBEsol and RPBE the activation energy is lower along the boundary. They span 0.11 eV, or 9% of the largest.", "with_the_segregation_energy_counted": {"about": "That difference plus the segregation energy is the change in the activation energy of the flux of Se, while it's dilute and in equilibrium with the perfect crystal. A strongly bound one soon fills its sites, and then gains less.", "easiest_direction_less_the_perfect_crystal_eV": {"r²SCAN": -2.2, "PBEsol": -2.28, "RPBE": -2.04}, "agreement": "The methods agree on the sign. In r²SCAN, PBEsol and RPBE that flux has a lower activation energy along the boundary. They span 0.24 eV, or 11% of the largest."}, "log10_rates": {"about": "The common logarithm of (kT/h) exp(−E/kT), per second, with that activation energy as E. The prefactor is assumed, and entropies and correlation are left out, so it may be off by a few powers of ten.", "at_100_C": {"easiest direction": {"r²SCAN": -26.7, "PBEsol": -29.8, "RPBE": -23.8, "spread": 6.0}, "perfect crystal": {"r²SCAN": -41.5, "PBEsol": -45.6, "RPBE": -38.2, "spread": 7.4}}, "at_400_C": {"easiest direction": {"r²SCAN": -8.8, "PBEsol": -10.5, "RPBE": -7.2, "spread": 3.3}, "perfect crystal": {"r²SCAN": -17.0, "PBEsol": -19.3, "RPBE": -15.2, "spread": 4.1}}}}, "structures": {"of": "Se in place of Ru, with one Ru vacancy, at the boundary, relaxed in r²SCAN", "cell_A": [[5.4082, 6.3328, 0.0], [-5.4082, 6.3328, 0.0], [0.0, 0.0, 25.3881]], "boundary_at_z_A": 12.69, "symbols": "Ru Ru Ru Ru Ru Ru Ru Ru Ru Ru Ru Ru Ru Ru Ru Ru Ru Ru Ru Ru Ru Ru Ru Ru Ru Ru Ru Ru Ru Ru Ru Ru Ru Ru Ru Ru Ru Ru Ru Ru Ru Ru Ru Ru Ru Ru Ru Ru Ru Ru Ru Ru Ru Ru Ru Ru Ru Ru Ru Ru Ru Ru Ru Ru Ru Ru Ru Ru Ru Ru Ru Ru Ru Ru Ru Ru Ru Ru Ru Ru Ru Ru Ru Ru Ru Ru Ru Ru Ru Ru Ru Ru Ru Ru Ru Ru Ru Ru Ru Ru Ru Ru Ru Ru Ru Ru Ru Ru Ru Ru Ru Ru Ru Ru Ru Ru Ru Ru Ru Ru Ru Ru Ru Ru Ru Ru Se", "lowest_form_A": [[-2.7, 10.18, 0.0], [-2.7, 7.59, 0.0], [-1.35, 12.03, 1.31], [-1.35, 9.3, 1.95], [-1.35, 9.3, 23.44], [-1.35, 12.03, 24.08], [0.0, 3.85, 0.0], [0.0, 1.26, 0.0], [1.35, 5.7, 1.31], [1.35, 2.97, 1.95], [1.35, 2.97, 23.44], [1.35, 5.7, 24.08], [0.0, 10.18, 0.0], [0.0, 7.59, 0.0], [1.35, 12.03, 1.31], [1.35, 9.3, 1.95], [1.35, 9.3, 23.44], [1.35, 12.03, 24.08], [2.7, 10.18, 0.0], [2.7, 7.59, 0.0], [4.06, 12.03, 1.31], [4.06, 9.3, 1.95], [4.06, 9.3, 23.44], [4.06, 12.03, 24.08], [-2.7, 7.3, 2.93], [-2.7, 11.05, 3.46], [-1.36, 9.06, 4.54], [-1.35, 6.48, 5.04], [-2.7, 10.79, 6.11], [-2.7, 8.2, 6.65], [-1.36, 12.52, 7.69], [-1.35, 9.93, 8.2], [-2.71, 7.93, 9.3], [-2.69, 11.68, 9.84], [-1.35, 9.68, 10.81], [-1.34, 6.98, 11.38], [-2.71, 11.45, 12.7], [-1.34, 6.98, 14.01], [-1.35, 9.68, 14.58], [-2.69, 11.68, 15.55], [-2.71, 7.93, 16.09], [-1.35, 9.93, 17.19], [-1.35, 12.52, 17.69], [-2.7, 8.2, 18.74], [-2.7, 10.79, 19.28], [-1.35, 6.48, 20.34], [-1.35, 9.06, 20.84], [-2.7, 11.05, 21.93], [-2.7, 7.3, 22.45], [0.0, 0.97, 2.94], [0.0, 4.72, 3.46], [1.35, 2.73, 4.55], [1.35, 0.14, 5.05], [-0.0, 4.45, 6.12], [-0.0, 1.86, 6.65], [1.35, 6.18, 7.71], [1.35, 3.6, 8.21], [0.0, 1.6, 9.31], [-0.02, 5.35, 9.84], [1.3, 3.36, 10.81], [1.33, 0.62, 11.38], [-0.0, 4.97, 12.69], [1.33, 0.62, 14.01], [1.3, 3.36, 14.57], [-0.02, 5.35, 15.55], [0.0, 1.6, 16.08], [1.35, 3.6, 17.17], [1.35, 6.18, 17.68], [-0.0, 1.86, 18.74], [-0.0, 4.45, 19.27], [1.35, 0.14, 20.34], [1.35, 2.73, 20.84], [0.0, 4.72, 21.93], [0.0, 0.97, 22.45], [0.0, 7.3, 2.94], [-0.0, 11.05, 3.46], [1.35, 9.06, 4.54], [1.35, 6.48, 5.05], [-0.0, 10.8, 6.09], [-0.0, 8.19, 6.64], [1.35, 12.52, 7.69], [1.35, 9.92, 8.18], [-0.01, 7.93, 9.27], [-0.01, 11.69, 9.81], [1.35, 9.71, 10.73], [1.35, 6.96, 11.39], [0.13, 8.82, 12.69], [-0.02, 11.41, 12.69], [1.35, 6.96, 14.0], [1.35, 9.71, 14.66], [-0.01, 11.69, 15.58], [-0.01, 7.93, 16.12], [1.35, 9.92, 17.21], [1.35, 12.52, 17.7], [0.0, 8.19, 18.74], [-0.0, 10.8, 19.29], [1.35, 6.48, 20.34], [1.35, 9.07, 20.85], [0.0, 11.05, 21.93], [0.0, 7.3, 22.45], [2.7, 7.3, 2.93], [2.7, 11.05, 3.46], [4.06, 9.06, 4.55], [4.06, 6.48, 5.04], [2.71, 10.79, 6.1], [2.71, 8.19, 6.65], [4.06, 12.51, 7.7], [4.06, 9.93, 8.22], [2.71, 7.92, 9.28], [2.72, 11.68, 9.82], [4.11, 9.67, 10.85], [4.07, 7.01, 11.39], [2.66, 8.82, 12.69], [2.73, 11.4, 12.69], [4.07, 7.01, 14.0], [4.11, 9.67, 14.54], [2.72, 11.68, 15.56], [2.71, 7.92, 16.11], [4.06, 9.93, 17.16], [4.06, 12.51, 17.69], [2.71, 8.19, 18.74], [2.71, 10.79, 19.29], [4.06, 6.48, 20.34], [4.06, 9.06, 20.84], [2.7, 11.05, 21.93], [2.7, 7.3, 22.45], [-2.83, 8.74, 12.69]], "top_of_the_easiest_route_A": [[-2.7, 10.18, 0.0], [-2.7, 7.59, 0.0], [-1.35, 12.03, 1.31], [-1.35, 9.3, 1.95], [-1.35, 9.3, 23.44], [-1.35, 12.03, 24.08], [0.0, 3.85, 0.0], [0.0, 1.26, 0.0], [1.35, 5.7, 1.31], [1.35, 2.97, 1.95], [1.35, 2.97, 23.44], [1.35, 5.7, 24.08], [0.0, 10.18, 0.0], [0.0, 7.59, 0.0], [1.35, 12.03, 1.31], [1.35, 9.3, 1.95], [1.35, 9.3, 23.44], [1.35, 12.03, 24.08], [2.7, 10.18, 0.0], [2.7, 7.59, 0.0], [4.06, 12.03, 1.31], [4.06, 9.3, 1.95], [4.06, 9.3, 23.44], [4.06, 12.03, 24.08], [-2.7, 7.3, 2.93], [-2.7, 11.05, 3.45], [-1.35, 9.06, 4.54], [-1.35, 6.46, 5.05], [-2.72, 10.79, 6.08], [-2.7, 8.19, 6.64], [-1.34, 12.52, 7.72], [-1.36, 9.92, 8.12], [-2.75, 7.89, 9.28], [-2.76, 11.63, 9.8], [-1.4, 6.95, 11.43], [-2.71, 11.49, 12.96], [-1.36, 7.0, 14.01], [-1.42, 9.67, 14.57], [-2.71, 11.68, 15.59], [-2.7, 7.95, 16.11], [-1.36, 9.94, 17.18], [-1.35, 12.53, 17.7], [-2.7, 8.21, 18.75], [-2.7, 10.8, 19.28], [-1.35, 6.48, 20.35], [-1.36, 9.07, 20.85], [-2.7, 11.06, 21.93], [-2.7, 7.3, 22.46], [0.0, 0.97, 2.93], [0.0, 4.72, 3.45], [1.35, 2.72, 4.54], [1.36, 0.13, 5.03], [0.01, 4.45, 6.1], [0.01, 1.85, 6.64], [1.35, 6.15, 7.71], [1.35, 3.6, 8.22], [0.0, 1.61, 9.3], [0.04, 5.31, 9.83], [2.19, 3.06, 11.65], [1.36, 0.58, 11.44], [-0.06, 2.49, 12.61], [0.02, 5.08, 12.73], [1.37, 0.68, 14.02], [1.4, 3.34, 14.51], [-0.01, 5.36, 15.58], [0.01, 1.62, 16.13], [1.35, 3.62, 17.17], [1.34, 6.2, 17.7], [-0.0, 1.88, 18.76], [0.0, 4.47, 19.3], [1.35, 0.15, 20.35], [1.35, 2.74, 20.85], [0.0, 4.72, 21.94], [-0.0, 0.97, 22.46], [0.0, 7.3, 2.93], [0.0, 11.05, 3.45], [1.36, 9.06, 4.54], [1.35, 6.47, 5.04], [0.01, 10.79, 6.07], [0.01, 8.18, 6.63], [1.37, 12.52, 7.68], [1.36, 9.91, 8.15], [0.03, 7.87, 9.26], [0.04, 11.71, 9.8], [1.46, 9.69, 10.72], [1.37, 6.91, 11.42], [-0.01, 8.85, 12.64], [0.0, 11.48, 12.86], [1.33, 7.04, 14.03], [1.35, 9.7, 14.65], [-0.0, 11.7, 15.58], [-0.01, 7.94, 16.13], [1.35, 9.94, 17.22], [1.35, 12.53, 17.71], [-0.0, 8.21, 18.76], [-0.01, 10.8, 19.3], [1.35, 6.48, 20.35], [1.35, 9.07, 20.85], [-0.0, 11.06, 21.94], [-0.0, 7.31, 22.46], [2.7, 7.3, 2.93], [2.71, 11.06, 3.45], [4.06, 9.06, 4.54], [4.06, 6.47, 5.05], [2.7, 10.78, 6.08], [2.71, 8.18, 6.63], [4.06, 12.51, 7.71], [4.06, 9.9, 8.17], [2.7, 7.89, 9.27], [2.69, 11.69, 9.78], [4.03, 9.7, 10.73], [4.03, 6.92, 11.42], [2.65, 8.82, 12.7], [2.7, 11.42, 12.75], [4.08, 7.07, 14.04], [4.05, 9.69, 14.62], [2.7, 11.7, 15.6], [2.7, 7.95, 16.16], [4.06, 9.94, 17.21], [4.05, 12.53, 17.71], [2.7, 8.2, 18.76], [2.7, 10.81, 19.3], [4.05, 6.48, 20.35], [4.06, 9.07, 20.85], [2.7, 11.05, 21.94], [2.7, 7.31, 22.46], [-1.12, 9.7, 10.56]]}, "notes_on_the_results": {"doubts": ["For Se as an interstitial, or on a site beside an interstitial Ru atom, at the boundary: its highest hop along [10-1-1] moves 5 atoms at once, by 8.9 Å in all, in a cell only 8.3 Å wide, so its barrier may depend on that width."]}, "run_times": ["search for forms and paths on the learned potential PET-MAD, 14 runs (95 to 129 atoms): 2 to 2,913 s each on 8 vCPUs (AMD EPYC, Intel Xeon).", "search for forms and paths on the learned potential PET-MAD, 2 runs (127 to 129 atoms): 1,212 to 1,568 s each on 16 vCPUs (AMD EPYC, Intel Xeon).", "force constants on the learned potential PET-MAD, from which DFT's optimiser starts, 11 runs (127 to 129 atoms): 34 to 135 s each on 8 vCPUs (AMD EPYC, Intel Xeon).", "r²SCAN relaxations of forms, paths and saddles in the DFT code, 12 runs (127 to 129 atoms): 14 to 166 s each on one H100.", "r²SCAN single point, with a search for lower electronic states, in the DFT code, 19 runs (127 to 129 atoms): 42 to 93 s each on one H100.", "PBEsol stresses of the perfect crystal, for its lattice, in the DFT code (2 atoms): 13 s on 16 vCPUs (AMD EPYC).", "PBEsol single point, with a search for lower electronic states, in the DFT code, 9 runs (127 to 129 atoms): 21 to 28 s each on one H100.", "RPBE stresses of the perfect crystal, for its lattice, in the DFT code (2 atoms): 13 s on 16 vCPUs (AMD EPYC).", "RPBE single point, with a search for lower electronic states, in the DFT code, 9 runs (127 to 129 atoms): 22 to 29 s each on one H100.", "r²SCAN single point, with a search for lower electronic states, in the DFT code (128 atoms): 682 s on 16 vCPUs (AMD EPYC).", "PBEsol single point, with a search for lower electronic states, in the DFT code (128 atoms): 284 s on 16 vCPUs (AMD EPYC).", "RPBE single point, with a search for lower electronic states, in the DFT code (128 atoms): 331 s on 16 vCPUs (AMD EPYC).", "r²SCAN relaxations of forms, paths and saddles in the DFT code, 5 runs (95 to 96 atoms): 254 to 558 s each on 8 vCPUs (AMD EPYC 9755).", "r²SCAN single point, with a search for lower electronic states, in the DFT code, 6 runs (95 to 96 atoms): 676 to 1,302 s each on 8 vCPUs (AMD EPYC, AMD EPYC 9755).", "PBEsol single point, with a search for lower electronic states, in the DFT code, 4 runs (95 to 96 atoms): 238 to 636 s each on 8 vCPUs (AMD EPYC, AMD EPYC 9755).", "RPBE single point, with a search for lower electronic states, in the DFT code, 4 runs (95 to 96 atoms): 251 to 533 s each on 8 vCPUs (AMD EPYC, AMD EPYC 9755)."]}